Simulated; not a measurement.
{"formula": "BeI2", "space_group": "I4_1/acd", "property": "relaxed structure and ground state", "method": {"name": "r²SCAN+D4", "program": "dft", "in_general": "The crystal is relaxed with density functional theory in a plane-wave PAW code, using r²SCAN+D4, with spin. That is r²SCAN, a meta-GGA functional, with the D4 correction for dispersion forces. DFT starts from a learned potential's guess (PET-MAD or PET-OMat) where that lies near the starting structure, and from the starting structure too where the guess goes far. A few collinear magnetic orders are tried wherever a moment survives, and the relaxation keeps the starting symmetry unless such an order lowers it. All this is at 0 K, for perfectly ordered crystals, without zero-point energy, spin–orbit coupling or a Hubbard U. D4 adds an attraction between pairs of atoms, whose strength goes by their elements, their numbers of neighbours and their estimated charges, and a term for triples. For many elements the pairs' strength can change abruptly with the number of neighbours, which put steps of up to 40 meV per atom in the energies of their measured crystals as we scaled the cells. Such steps turned up with Be, Na, Mg, K, Ca, Cr, Mn, Fe, Co, Ni, Rb, Sr, Tc, Ru, Pd, In, Sn, Cs, Ba, Eu, Re, Os, Tl and Pb, though seldom with some of them. Smaller ones, of up to about 7 meV per atom, also turned up with some of the other elements, most often Mo and W.", "caveats": ["Spin–orbit coupling, which is left out, may narrow this gap. In our tests on 207 iodides, pooled over methods from PBE and r²SCAN to hybrids and G₀W₀, it took 0.2 eV off the gap in the median, and up to 0.5."]}, "notes": ["The dispersion term of r²SCAN+D4 can change abruptly with an atom's number of neighbours. As we scaled measured crystals' cells, this put steps of up to 23 meV per atom in the energies of some with Be. We didn't check this crystal or its elements' references for such a step. One could make its cell and energy wrong."], "structure": {"origin_choice": 2, "cell": {"a": 12.379, "c": 21.269}, "sites": [["Be", "32g", 0.092, 0.126, 0.3115], ["I", "16d", 0, 0.25, 0.0081], ["I", "16e", 0.1997, 0, 0.25], ["I", "32g", 0.0307, 0.0238, 0.8758]], "relaxed_in": "r²SCAN+D4", "starting_structure": "a measured one from the Crystallography Open Database", "before_relaxation": {"space_group": "I4_1/acd", "origin_choice": 2, "cell": {"a": 12.19, "c": 21.325}, "sites": [["Be", "32g", 0.094, 0.127, 0.3118], ["I", "16d", 0, 0.25, 0.0073], ["I", "16e", 0.2057, 0, 0.25], ["I", "32g", 0.0277, 0.0202, 0.8757]]}}, "values": {"volume_Å3_per_atom": 33.95, "density_g_per_cm3": 4.28, "formation_energy_eV_per_atom": -0.665, "band_gap_eV": 4.52, "least_direct_gap_eV": 4.52, "magnetic_order": "none"}, "measured": ["Measured at an unlisted temperature: a = 12.190 Å and c = 21.325 Å (Zhurnal Neorganicheskoi Khimii 45, 1619, 2000; COD 1526855). The relaxed volume is 2.9% larger. In the measured cell, the relaxed fractional coordinates put every atom within 0.08 Å of its measured place."], "notes_on_the_results": {"notes": ["Relaxed BeI₂: space group I4_1/acd, 48 atoms in the primitive cell, 33.95 Å³ per atom, 4.28 g/cm³", "Neighbours: Be has 4 I (1 at 2.40, 2 at 2.42 and 1 at 2.43 Å) [BeI₄ tetrahedron, angles 103 to 113°]. I1 has 2 Be at 2.42 Å (104° apart). I2 has 2 Be at 2.43 Å (114° apart). I3 has 2 Be at 2.40 and 2.42 Å (105° apart). The shortest Be–Be distance is 3.82 Å.", "Formation energy: −0.665 eV per atom, from hcp Be (space group P6_3/mmc) and solid I₂ (space group Cmce).", "Magnetism: no moments survive from a start with parallel spins.", "Band gap (r²SCAN+D4): 4.52 eV, direct, at Γ. Spin–orbit coupling, which is left out, may narrow this gap. In our tests on 207 iodides, pooled over methods from PBE and r²SCAN to hybrids and G₀W₀, it took 0.2 eV off the gap in the median, and up to 0.5."]}, "run_times": {"this_calculation": ["The learned potential PET-MAD, first guess at the structure, which DFT may not use (48 atoms): 15 s on 4 vCPUs (AMD EPYC).", "r²SCAN+D4 single point, 2 runs (48 atoms): 14 s (3×3×3 k-mesh) and 21 s (2×2×2 k-mesh, spin-polarised) on 16 vCPUs (AMD EPYC).", "r²SCAN+D4 relaxation (48 atoms, 2×2×2 k-mesh, 5 steps): 24 s on 16 vCPUs (AMD EPYC).", "r²SCAN+D4 single point with band energies, 2 runs (48 atoms, 2×2×2 k-mesh): 14 s (bands at 6 k-points) and 22 s (bands at 15 k-points) on 16 vCPUs (AMD EPYC).", "Together these used 26 vCPU-minutes."]}}